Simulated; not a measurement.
{"formula": "CdPuF6", "space_group": "Fm-3m", "property": "magnetic ground state among collinear orders", "method": {"name": "r²SCAN", "program": "dft", "known_error": "On compounds of Ce, Yb and the actinides in our tests, it told rightly whether a magnet has a net moment or is an antiferromagnet in 29 of 41, and gave moments to 30 of 43 that have no magnetic order."}, "notes": ["The moments are spins alone, and a site's is that within a sphere whose radius is about 0.4 of its atom's shortest bond.", "The values with spin–orbit coupling rest on a further run, with no atom moved and the spins started along c. All the others leave it out. A small change in an actinide's spin doesn't show that the coupling matters little.", "A partly filled 5f shell has several states in r²SCAN, and a calculation can end in one that is up to 0.1 eV per atom above the lowest, with another gap and another ranking of the magnetic orders.", "The moments on plutonium are the spins alone, without the orbital moment, which opposes the spin and is usually as large or larger. The real moments on plutonium, and their order, may be quite different, or they may vanish.", "r²SCAN puts the filled 5f levels of plutonium too high and the empty ones too low, so the real gap may be much wider than r²SCAN's, as it was by 1.5 to 2 eV in our tests of three dioxides.", "With spin–orbit coupling a gap in r²SCAN is usually too narrow, so it needn't be nearer the real one than the gap without."], "caution": "Some of these results are doubtful; see the notes after them.", "structure": {"cell": {"a": 8.727}, "sites": [["Cd", "4a", 0, 0, 0], ["Pu", "4b", 0.5, 0.5, 0.5], ["F", "24e", 0.2539, 0, 0]], "relaxed_in": "r²SCAN", "starting_structure": "a calculated one from the Open Quantum Materials Database"}, "values": {"magnetic_order": "antiferromagnetic", "kind_of_order_is_decided_in_this_method": true, "net_moment_μB_per_formula_unit": 0.0, "site_moments_μB": {"Pu": [3.56, -3.56]}, "with_spin_orbit": {"sizes_of_spin_moments_μB": {"Pu": 3.4}}, "without_it_on_the_same_k_points": {"sizes_of_spin_moments_μB": {"Pu": 3.56}}, "list_of_orders": [{"order": "the ground state's order (spins opposed in 2/3 of the Pu–Pu pairs at 6.17 Å)", "energy_meV_per_magnetic_atom": -0.9}, {"order": "spins opposed in half of the Pu–Pu pairs at 6.17 Å", "energy_meV_per_magnetic_atom": -0.7}, {"order": "parallel spins", "energy_meV_per_magnetic_atom": 0}]}, "ground_state": {"method": "r²SCAN", "program": "dft", "energy_above_hull_meV_per_atom": 103}, "notes_on_the_results": {"notes": ["By their coarse meshes of k-points, the list's energies can be several meV off.", "The lowest orders that were compared lie within 1 meV per magnetic atom of each other, so in this method the crystal would order only below about 10 K, if at all, unless other pairs of spins couple more strongly.", "Spins are opposed in 2/3 of the Pu–Pu pairs at 6.17 Å and in none at 8.73 Å. The spins form alternating (100) layers, 4.4 Å apart. With its spins parallel, the net moment is 4.00 μB per formula unit, which counts the spin outside the spheres too.", "This is the lowest state found from three collinear starts. The list's distances and energies, per Pu, are from rougher runs with fewer k-points, on the structure relaxed from parallel spins. With the full k-points, and relaxed only where that promised a gain, this state lies 0.9 meV per Pu below parallel spins. Relaxing this order promised next to no gain, so its structure is the one to which the parallel start relaxed."]}}